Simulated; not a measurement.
{"formula": "CsRuAgH6", "space_group": "Cm", "property": "effective masses", "method": {"name": "r²SCAN without spin–orbit coupling or phonons, as the bare bands' conductivity masses, averaged over each edge's carriers at 300 K", "program": "The DFT code and BoltzTraP2 26.3.1", "known_error": "We have no test on the edges of a gap that may lie between d levels, whose masses depend strongly on the functional."}, "notes": ["A carrier's mass is the harmonic mean over directions.", "The distance to the next band is the least at one k-point, among the states within 0.1 eV of the edge.", "Values are capped at 50 mₑ. A heavier mass is only rough, and the interpolation's noise can make it far too light.", "Coordinates of k are in the reciprocal axes of the conventional cell."], "caution": "Some of these results are doubtful; see the notes after them.", "values": {"electron_mass_mₑ": 0.46, "electron_masses_by_direction_mₑ": {"along b": 0.16, "at 3° from a": 11, "at 3° from the normal to the ab plane": 48}, "electron_density_of_states_mass_mₑ": 4.6, "effective_density_of_conduction_states_at_300_K_per_cm3": 2.4e+20, "conduction_bottom_at": "near k = (0, 0.52, 0.5)", "distance_to_the_next_conduction_band_eV": 1.54, "hole_mass_mₑ": 2.4, "hole_masses_by_direction_mₑ": {"along a": 1.5, "along b": 1.6, "normal to the ab plane": "over 50"}, "hole_density_of_states_mass_mₑ": 4.7, "effective_density_of_valence_states_at_300_K_per_cm3": 2.5e+20, "valence_top_at": "zone-boundary point k = (1, 0, 0)", "distance_to_the_next_valence_band_eV": 0.24}, "structure": {"cell": {"a": 10.129, "b": 3.566, "c": 6.665, "beta": 101.37}, "sites": [["Cs", "2a", 0, 0, 0], ["Ru", "2a", 0.364, 0, 0.4632], ["Ag", "2a", 0.6603, 0, 0.539], ["H", "2a", 0.2001, 0, 0.3855], ["H", "2a", 0.3038, 0, 0.6849], ["H", "2a", 0.3157, 0, 0.2153], ["H", "2a", 0.4893, 0, 0.3397], ["H", "2a", 0.5044, 0, 0.6567], ["H", "2a", 0.888, 0, 0.4418]], "relaxed_in": "r²SCAN", "starting_structure": "a calculated one from the Alexandria database"}, "ground_state": {"method": "r²SCAN", "program": "dft", "energy_above_hull_meV_per_atom": 91, "magnetic_order": "none"}, "notes_on_the_results": {"notes": ["Holes, whose edge lies at the zone-boundary point k = (1, 0, 0): 1.52 mₑ along a, 1.65 along b and 17000 normal to the ab plane, with a harmonic mean of 2.38. Their density-of-states mass, with all bands and valleys, is 4.67 mₑ. At the edge's own wavevector, the next band lies 0.34 eV lower. Among the states within 0.1 eV of the edge, that vertical distance falls to about 0.24 eV.", "HSE06 puts the valence top at zone-boundary point k = (1, 0, −0.5), so the holes' masses may differ from these.", "The gap of these bands, 0.88 eV, is well under HSE06's with spin–orbit coupling, 2.07, but HSE06 can overstate the gaps of such compounds, so either may be the nearer.", "The remaining notes are on the crystal's structure and ground state.", "At its size, the gap in r²SCAN is typically 20 to 40% too narrow, by our tests, and can be under half the real one."]}, "run_times": {"this_property": ["r²SCAN single point with band energies (9 atoms, 200 k-points, bands at 137 k-points): 32 s on 4 vCPUs (Intel Xeon).", "r²SCAN single point with band energies, 4 runs (9 atoms, 200 k-points): from 10 s (bands at 260 k-points) to 15 s (bands at 320 k-points) on 16 vCPUs (Intel Xeon), summing to 51 s.", "BoltzTraP2, band interpolation and Boltzmann transport (9 atoms, 3 bands, 647 irreducible k-points): 8 s on 4 vCPUs (Intel Xeon).", "Together these used 16 vCPU-minutes."]}}